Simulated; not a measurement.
{"film": "amorphous In–Ga–Zn oxide (In:Ga:Zn = 2:2:1)", "defect": "one N in place of an O", "series": "N atoms in place of O in amorphous In–Ga–Zn oxide (In:Ga:Zn = 2:2:1), from site to site", "method": "Plane-wave PAW DFT in our DFT code, at the one k-point (¼, ¼, ¼) and at the film's own fixed lattice. r²SCAN found the structures, with the middle of a smooth cutoff at 330 eV in the searches and then at 540 eV. HSE06, DD-PBE0 and HISS are single points at those structures, at 510 eV. DD-PBE0 has 1/ε∞ = 0.278 of exact exchange, by the film's calculated ε∞, and HISS is a double range-separated hybrid. An even number of electrons was relaxed without spin, and then tested for a lower magnetic state in r²SCAN, but not in the hybrids. \"HSE06, relaxed\" is no single point, but has each structure converged again in HSE06. At each charge DFT relaxed starting structures about the site. Where a first round of those gave a form of the wanted sort, with an even number of electrons, a learned potential proposed more. The lowest form of that sort was taken, which needn't be the lowest in the cell. Where hops were searched, it then settled, step by step, into any lower minimum that it reaches with its charge kept, either over less than 0.2 eV or, if that minimum is no hop away, by a way no higher than its lowest hop. The film wasn't annealed about it. At −1 it's the ion N³⁻ at the chosen O's site, or within 2.5 Å of it. At 0 that N has one hole, and at +1 it's bonded to a neighbouring O, wherever the two then lie. A lone N with two holes, or one that is bonded to several O, wasn't searched. A single hole counts as trapped if two atoms have at least 0.45 of its spin in r²SCAN, by Hirshfeld's moments. r²SCAN tends to spread a hole, and to distort the film too little about it. It may find none where a hybrid would, and the hybrids' single points may bind one too weakly. That, or a missed form, would make the correlation energy U too low. A formation energy has the Fermi level at the same method's conduction edge, counts N from ½N₂ and O from ½O₂ at rest, and has Kumagai and Oba's correction for a charge's images. A level (q/q′) is the Fermi level at which those charges' lowest forms tie. Unless they say otherwise, levels are counted from the same method's conduction edge in the perfect cell, with its atoms at rest, so a positive one is in the band. The valence edge is that cell's highest filled level, and a level under it means that the holes would rather be in the band. Two charges' forms may lie at different places, and what is calculated from both then includes the energy of that move. The edges are from a 2×2×2 mesh through Γ. Electrons that spread over more than a quarter of the atoms are the band's, and give no value. Atoms' charges and spins, lengths and harmonic wavenumbers are r²SCAN's, the last with all but the defect's own atoms held. A free energy adds the ideal gases, those atoms' modes and an O₂'s spin states, less the chosen O's three modes for each O of the film that those atoms include or replace, and no other change in the film's vibrations or edges. To see whether the glass itself had relaxed, each of r²SCAN's forms was undone and relaxed, which can miss a gain. A form one hop away wasn't, and may include one. It's the end of a hop that was recorded, and others may end lower. In, Ga and Zn count as bonded to O, F or N within 2.65, 2.35 and 2.5 Å, and to Cl within 0.35 more. Two anions are bonded within 2.1 Å, or 2.3 with Cl. A metal's count of O leaves out an added O₂. Its bond to O is broken or made if it passes that length by 0.15 Å on both sides. Coordinates are in Å from the middle of the defect's anions, or from the O that has most of a lone hole, as are a form's distances to the chosen site and to other forms. The film's change leaves out any atom that is added or taken out, with its bonds.", "film's_making": "The film is modelled by 8 cubic, periodic and stoichiometric cells of 168 atoms, with no surface and no hydrogen of their own. A learned potential cooled each from a melt, at 10 K/ps from 1,900 to 700 K, at no pressure. r²SCAN relaxed the cells to zero pressure, though a cube keeps a shear stress of about 1 GPa, and aged them: it put a vacancy (neutral, and +2) or a proton at each O, or a hydride beside each metal atom, relaxed, undid that and relaxed again, and kept any form that was over 0.04 eV lower with no O–O or metal–metal bond. A wider search can still find lower ones. A sputtered or ALD film isn't made so, and its structure may differ.", "known_errors": "At 30 sites of ten such defects in three compositions, r²SCAN's search was repeated with up to twice the starts and other random shakes. Of their 55 forms, 51 kept their energy within 0.05 eV. The other four differed by 0.3 to 0.5 eV (20 to 35% of r²SCAN's mean gap), two each way, so a search can miss a lower form. In cells four times as large, relaxed again in r²SCAN at the lower cutoff and with no new search, 55 formation energies moved by 0.13 eV, and 39 levels by 0.12 (root mean squares; both about 9% of that gap). Those of charged added O, of two holes and of two trapped electrons moved by up to 0.5. At the same structures, 16 r²SCAN levels differed in VASP by 0.04 eV, and 47 formation energies by 0.08 (root mean squares; 3 and 6% of that gap). From each method's conduction edge, 27 two-electron levels of added O, and of N, F or Cl in an O's place, lay on average 0.60 eV higher in r²SCAN than in the RPA with G₀W₀'s edge, and 0.42 higher in HSE06 (20 and 14% of G₀W₀'s gap). DD-PBE0's and HISS's differed from the RPA's by 2 and 4% of it (root mean squares).", "lab_check": "No energy or level of this defect in an amorphous film was compared with a measurement, so those and their trends with composition are unchecked. In crystals, the enthalpies of making Zn₃N₂, GaN and InN from their metals' oxides and N₂, with O₂ given off, were compared with measured ones, at 298 K and with r²SCAN's harmonic modes. HSE06's were 8% too low (0.39 eV for each N; a root mean square), which misses our bar of 0.2 eV, DD-PBE0's 8%, r²SCAN's 6% and HISS's 3%. HSE06's changes between metals were off by 22% of the measured changes, within our bar of 50%. In crystalline ZnO, the (0/−1) level's depth under the conduction edge was compared with a measured optical threshold. HSE06's was 45% too shallow (0.95 eV), which misses our bar of 0.3 eV, r²SCAN's 72%, DD-PBE0's 30% and HISS's 27%, though a threshold can overstate a level's depth. There HSE06 puts most of the neutral form's hole on N, as is observed. The level's change between oxides is unchecked. HSE06's gap of amorphous InGaZnO₄ is 21% under measured ones, and DD-PBE0's and HISS's are 8 to 9% over.", "cell": {"atoms": "In28 Ga28 Zn14 O98", "side_Å": 12.9, "film's_density_g/cm³": 5.88}, "site": "cell 2, site 91 (In3), an O that was chosen at random, apart from its cell's others", "that_O_in_the_perfect_film": {"its_metals_(and_how_many_O_each_has)": "In at 2.05 Å (4 O), In at 2.07 Å (5 O), In at 2.14 Å (7 O)", "Bader_charge_e": -1.25, "electron's_potential_energy_over_the_mean_at_O_eV": 0.06, "atoms_within_3.5_Å_of_it_xyz": "O 0.00 0.00 0.00; In -1.33 0.65 -1.42; In -0.30 -1.89 0.78; In 1.91 -0.14 -0.96; Zn 0.22 2.44 0.64; O 0.50 -0.98 -2.61; O -1.51 2.42 -0.29; O 2.05 2.04 -0.04; O 1.54 -2.52 -0.44; O 2.84 -0.33 0.93; O -0.01 -1.44 2.83; O -2.43 -2.16 0.96; O -2.93 -0.52 -1.74; O 0.05 2.31 2.60"}, "cell's_gap_eV": {"r²SCAN": 1.3, "HSE06": 2.39, "DD-PBE0": 3.36, "HISS": 3.34, "HSE06, relaxed": 2.47}, "calculated_static_permittivity_in_the_correction": 12.5, "charges": [{"charge": "+1", "starting_structures": "33", "it_is": "N bonded to an O", "bonds": ["O–N at 1.559 Å"], "its_anions": [{"atom": "O", "its_metals_(and_how_many_O_each_has)": "Ga at 1.87 Å (4 O), In at 2.34 Å (5 O)", "Bader_charge_e": -0.87}, {"atom": "N", "its_metals_(and_how_many_O_each_has)": "In at 2.09 Å (3 O), In at 2.11 Å (5 O), In at 2.15 Å (4 O)", "Bader_charge_e": -0.92}], "from_the_chosen_site_Å": 1.75, "film's_change": {"furthest_move": "Ga by 0.93 Å", "move_over_0.5_Å": "1 Ga", "bonds_broken": "3 In–O, 1 Ga–O and 1 Zn–O", "bonds_made": "1 In–O and 1 Ga–O"}, "atoms_within_3.5_Å_xyz": "O 0.19 -0.29 -0.70; N -0.19 0.29 0.70; In 1.85 0.80 0.54; Ga 0.44 -2.13 -0.47; In -1.64 1.62 0.00; In -0.52 -1.11 2.30; O 1.34 -1.99 1.21; O -1.33 -2.50 -0.10; O 1.95 2.05 -1.12; O -1.00 2.43 -1.81; O -3.17 0.35 -0.33; Ga 0.72 2.21 -2.42; Zn -3.08 -1.50 0.32", "its_own_atoms'_wavenumbers_cm⁻¹": [762, 680, 567, 499, 250, 233], "formation_energy_eV": {"r²SCAN": 5.22, "HSE06": 5.19, "DD-PBE0": 5.61, "HISS": 5.7, "HSE06, relaxed": 5.23}, "of_which_the_images'_correction_in_r²SCAN_eV": 0.1, "to_add_for_a_free_energy_eV": {"against": "1 bar of N₂ and 0.2 bar of O₂", "100 °C": -0.07}}, {"charge": "0", "starting_structures": "7, of which 1 shared their charge with a band, or had no bond to hold it", "its_anions": [{"atom": "N", "its_metals_(and_how_many_O_each_has)": "In at 2.07 Å (3 O), In at 2.08 Å (5 O), In at 2.13 Å (6 O)", "Bader_charge_e": -1.12, "spin": 0.77}], "atoms_with_at_least_0.1_of_the_hole's_spin": [{"atom": "N", "its_metals_(and_how_many_O_each_has)": "In at 2.07 Å (3 O), In at 2.08 Å (5 O), In at 2.13 Å (6 O)", "Bader_charge_e": -1.12, "spin": 0.77, "is_the_defect's_own_atom": true}], "from_the_chosen_site_Å": 0.22, "film's_change": {"furthest_move": "O by 0.61 Å", "move_over_0.5_Å": "1 O"}, "atoms_within_3.5_Å_xyz": "N 0.00 0.00 0.00; In -1.46 0.87 -1.18; In -0.33 -1.83 0.94; In 1.97 0.03 -0.81; O 0.58 -0.92 -2.43; Zn 0.24 2.69 0.82; O 1.60 -2.51 -0.22; O 2.04 2.21 0.15; O -1.53 2.63 -0.03; O 2.84 -0.19 1.12; O -0.04 -1.32 2.99; Ga 0.70 -2.66 -1.92; O -2.97 -0.40 -1.54; O -1.01 -3.00 -1.24; O -2.48 -2.03 1.15; O 2.08 1.27 -2.51", "formation_energy_eV": {"r²SCAN": 4.66, "HSE06": 4.69, "DD-PBE0": 4.7, "HISS": 4.77}}, {"charge": "−1", "starting_structures": "22", "it_is": "a nitride ion", "its_anions": [{"atom": "N", "its_metals_(and_how_many_O_each_has)": "In at 2.05 Å (3 O), Zn at 2.07 Å (4 O), In at 2.08 Å (4 O), In at 2.12 Å (6 O)", "Bader_charge_e": -1.49}], "from_the_chosen_site_Å": 0.18, "film's_change": {"furthest_move": "O by 0.64 Å", "move_over_0.5_Å": "1 O", "bonds_made": "1 Ga–O"}, "atoms_within_3.5_Å_xyz": "N 0.00 0.00 0.00; In -1.43 0.47 -1.40; Zn 0.16 1.96 0.65; In -0.32 -1.91 0.77; In 1.84 -0.29 -1.01; O 2.10 1.96 -0.06; O -1.79 2.28 -0.26; O 0.49 -1.22 -2.72; O 2.87 -0.50 0.85; O 1.52 -2.74 -0.48; O -0.05 -1.56 2.84; O 0.05 2.11 2.61; O -2.47 -2.30 0.92", "its_own_atoms'_wavenumbers_cm⁻¹": [658, 572, 482], "highest_filled_Kohn–Sham_level,_where_it's_over_the_valence_edge_and_lies_at_the_defect,_from_the_conduction_edge_eV": {"r²SCAN": -0.95, "HSE06": -1.9, "DD-PBE0": -2.84, "HISS": -2.71, "HSE06, relaxed": -1.94}, "formation_energy_eV": {"r²SCAN": 4.09, "HSE06": 3.89, "DD-PBE0": 3.53, "HISS": 3.81, "HSE06, relaxed": 3.85}, "of_which_the_images'_correction_in_r²SCAN_eV": 0.09, "to_add_for_a_free_energy_eV": {"against": "1 bar of N₂ and 0.2 bar of O₂", "100 °C": -0.05}}], "between_the_charges'_forms_in_r²SCAN_Å": {"+1 and 0": 1.5, "+1 and −1": 1.9, "0 and −1": 0.4}, "levels_from_the_conduction_edge_eV": {"(+1/−1)": {"r²SCAN": -0.56, "HSE06": -0.65, "DD-PBE0": -1.04, "HISS": -0.94, "HSE06, relaxed": -0.69}, "(+1/0)": {"r²SCAN": -0.56, "HSE06": -0.5, "DD-PBE0": -0.91, "HISS": -0.92}, "(0/−1)": {"r²SCAN": -0.57, "HSE06": -0.8, "DD-PBE0": -1.17, "HISS": -0.96}}, "those_levels_over_the_valence_edge_eV": {"(+1/−1)": {"r²SCAN": 0.74, "HSE06": 1.73, "DD-PBE0": 2.32, "HISS": 2.4, "HSE06, relaxed": 1.79}, "(+1/0)": {"r²SCAN": 0.74, "HSE06": 1.89, "DD-PBE0": 2.44, "HISS": 2.42}, "(0/−1)": {"r²SCAN": 0.74, "HSE06": 1.58, "DD-PBE0": 2.19, "HISS": 2.38}}, "correlation_energy_U,_the_second_electron's_level_less_the_first's_eV": {"r²SCAN": 0.0, "HSE06": -0.3, "DD-PBE0": -0.26, "HISS": -0.04}, "stablest_of_these_charges_at_the_conduction_edge,_before_any_hop": {"r²SCAN": "−1", "HSE06": "−1", "DD-PBE0": "−1", "HISS": "−1", "HSE06, relaxed": "−1"}, "those_methods_agree_on_it": true, "notes": ["At charge 0, relaxing in HSE06 led to another structure, with a move of 0.7 Å, so that has no value."], "note_on_the_runs": "A run of rough relaxations has up to four, with the time of all and the steps of the longest.", "run_times": ["rough r²SCAN relaxations of a search, in our DFT code, 25 runs (168 atoms): 111 to 1,034 s each on 4 vCPUs (AMD EPYC, Intel Xeon).", "relaxations with a learned potential, and not DFT, 2 runs (168 atoms): 5 to 7 s each on one shared H100.", "r²SCAN relaxation and single point, in our DFT code, 7 runs (168 atoms): 152 to 555 s each on 8 vCPUs (AMD EPYC, Intel Xeon).", "single points in HSE06, DD-PBE0, HISS, with the search for lower states, in our DFT code, 3 runs (168 atoms): 40 to 99 s each on one H100.", "HSE06 relaxation and single point, in our DFT code, 3 runs (168 atoms): 27 to 51 s each on one H100.", "r²SCAN force constants by finite differences, in our DFT code, 3 runs (168 atoms): 169 to 586 s each on 8 vCPUs (AMD EPYC, Intel Xeon).", "the molecule N₂ in each method, with its modes, in our DFT code (2 atoms): 272 s on 8 vCPUs (Intel Xeon).", "the molecule O₂ in each method, in our DFT code (2 atoms): 53 s on one H100.", "rough r²SCAN relaxations of a search, in our DFT code (168 atoms): 40 s on 8 vCPUs (AMD EPYC).", "single points in HSE06, DD-PBE0, HISS, with the search for lower states, in our DFT code (168 atoms): 48 s on one H200.", "HSE06 relaxation and single point, in our DFT code (168 atoms): 29 s on one H200.", "single points in r²SCAN, HSE06, DD-PBE0, HISS, with the search for lower states, in our DFT code (168 atoms): 144 s on one H200.", "single points in HSE06, with the search for lower states, in our DFT code (168 atoms): 38 s on one H200."]}